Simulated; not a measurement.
{"formula": "CoO", "space_group": "P6_3mc", "property": "orbital make-up of the electronic states", "method": {"name": "r²SCAN+U (U = 2.3 eV on Co), with Löwdin's projections of the states", "program": "our DFT code", "known_error": "In our tests on eleven compounds of Cr to Ni, VASP's U, which acts on other orbitals than our DFT code's, gave the d states 1 to 9 points more of the valence edge, in one made the lowest empty state another band's, and moved the d states' centre up by up to 0.4 eV and the anion's p down by up to 0.6 in the five where those were compared, while another choice of orbitals often changes a share by 10 to 60% of itself."}, "notes": ["Our DFT code projects the states on free atoms' orbitals, made orthogonal by Löwdin's method, and our own script averages over energy, so counts and shares are approximate.", "A shell's centre is the mean energy of the middle 80% of its filled states, over all its element's atoms, and its marks are the means around their 10% and 90% points. Its count includes its share of the bonds, so a formally empty shell has one too.", "What a shell has below the lowest energy that is counted, as in the 2s bands of N, O and F, is left out, so its count can be short.", "Energies are from the valence-band top, and states are counted down to −12 eV. A shell may have gaps between its marks, so its centre is a mean and needn't be a level. Weight in a distant band can pull a mark far out, and the centre too.", "The U lowers the filled states of the shell that it acts on and raises the empty ones, so these figures depend on its size.", "The shares of the highest filled and the lowest empty state are means over any states that are degenerate with them. Those within 0.3 eV can differ, since a flatter band nearby can outweigh that state.", "The remaining notes are on the crystal's structure and ground state.", "A non-collinear magnetic order, of which none was calculated, may be lower.", "In our tests on oxides, the gap in r²SCAN with a U missed measured ones by 0.5 eV on average, and was about as often too wide as too narrow.", "r²SCAN+U can choose the wrong magnetic order, or give one to a crystal that really has none."], "caution": "Some of these results are doubtful; see the notes after them.", "structure": {"cell": {"a": 3.246, "c": 5.233}, "sites": [["Co", "2b", "1/3", "2/3", 0], ["O", "2b", "1/3", "2/3", 0.3799]], "relaxed_in": "r²SCAN+U (U = 2.3 eV on Co)", "starting_structure": "a calculated one from the Materials Project"}, "values": {"filled_shells": {"Co 3d": {"electrons_per_atom": 7.2, "centre_eV": -2.99, "lower_mark_eV": -5.8, "upper_mark_eV": -0.7}, "O 2p": {"electrons_per_atom": 5.3, "centre_eV": -3.99, "lower_mark_eV": -6.0, "upper_mark_eV": -1.0}}, "shares_within_0.3_eV_of_the_valence_band_top_percent": {"Co 3d": 62, "O 2p": 36, "the rest": 2}, "shares_within_0.3_eV_of_the_conduction_band_bottom_percent": {"O 2p": 2, "Co 3d": 2, "the rest": 96}, "shares_of_the_highest_filled_state_percent": {"Co 3d": 62, "O 2p": 35, "the rest": 3}, "shares_of_the_lowest_empty_state_percent": {"the rest": 100}}, "ground_state": {"method": "r²SCAN+U", "program": "our DFT code", "energy_above_hull_meV_per_atom": 0, "magnetic_order": "antiferromagnetic"}, "notes_on_the_results": {"notes": ["The rest of the states lies in shells that aren't named, such as most elements' outer s, or in no orbital, as between the atoms. At the conduction-band bottom it is so large that the named shells are a poor description. Most metals' empty p shells aren't projected on, so their neighbours' counts and shares take in part of that weight.", "The remaining notes are on the crystal's structure and ground state.", "The lowest calculated mixture of competing phases rests on the fitted energy of Co, with which that metal's compounds are usually off by 0.1 eV for each of its atoms, and seldom by over 0.3. Alloys and other metal-rich compounds of Co are left out in r²SCAN+U, and one of them might lower the mixture.", "The electrons with a U may settle in several states, and this is the lowest that a search found in this cell."]}, "run_times": {"this_property": ["Our DFT code, r²SCAN+U single point with density of states (16 atoms, 100 k-points, 990-point k-mesh for the density of states, spin-polarised): 55 s on 16 vCPUs (AMD EPYC)."]}}